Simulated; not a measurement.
{"formula": "ScNiIn", "space_group": "P-62m", "property": "Bader charges", "method": {"name": "r²SCAN, with Bader's analysis of the density", "program": "our DFT code", "known_error": "In our tests on over 100 crystals, our DFT code's and VASP's mean charges of an element differed by 0.01 e in the median, and by about 0.3 e at most, in perchlorates, where our DFT code's match a calculation with all the electrons."}, "notes": ["Sites are numbered by element in the order of the structure's list, and are given only where an element's atoms differ by 0.05 e or more.", "A Bader charge is not an oxidation state: in a salt it's usually smaller, and in an alloy it also counts how the atoms share the space.", "Our own script averages the atoms' charges, and gives any maximum of the density on a bond between two like atoms of a non-metal or metalloid to those atoms.", "Electrons between the atoms, as in an electride, count as an atom's unless the density has a maximum there."], "values": {"mean_charges_e": {"Sc": 1.53, "Ni": -1.13, "In": -0.39}, "charges_of_unlike_sites_e": {"Ni1": -0.85, "Ni2": -1.27}, "mean_basin_volumes_Å3": {"Sc": 11.6, "Ni": 19.2, "In": 22.2}}, "structure": {"cell": {"a": 7.323, "c": 3.418}, "sites": [["Sc", "3f", 0.4033, 0, 0], ["Ni", "1a", 0, 0, 0], ["Ni", "2d", "1/3", "2/3", 0.5], ["In", "3g", 0.7331, 0, 0.5]], "relaxed_in": "r²SCAN", "starting_structure": "a calculated one from the Alexandria database"}, "ground_state": {"method": "r²SCAN", "program": "our DFT code", "energy_above_hull_meV_per_atom": 14, "magnetic_order": "none"}, "notes_on_the_results": {"notes": ["The remaining notes are on the crystal's structure and ground state.", "Another structure of this formula, one from Alexandria in space group Pmma, lies 14 meV per atom below the crystal."]}, "run_times": {"this_property": ["Our DFT code, r²SCAN single point with Bader charges (9 atoms, 686 k-points): 25 s on 4 vCPUs (AMD EPYC)."]}}